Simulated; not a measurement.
{"formula": "Sr2PdAgN", "space_group": "P4/mmm", "property": "electric field gradients and quadrupole couplings", "method": {"name": "r²SCAN", "program": "dft", "known_error": "In our tests on 74 crystals, none a known magnet or with a U, 83 quadrupole couplings lay typically 10% from the measured ones, but small ones can be far off, and in four salts with nearly degenerate d orbitals Fe's Mössbauer splittings were mostly 1.6 to 3 times too large."}, "notes": ["The gradients are for atoms at rest. Vzz is the tensor's principal value of largest size. A coupling is the size of eQVzz/h, for the isotope's tabulated quadrupole moment Q (Stone, IAEA, INDC(NDS)-0833, 2021).", "The gradients are those of the magnetic state, whose order, uneven filling of the orbitals or slight distortion can give a site a gradient or an asymmetry that the structure's symmetry forbids. Where it makes a site's atoms differ, the largest is given. An NQR line leaves out the hyperfine field of that order, which would split it."], "caution": "Some of these results are doubtful; see the notes after them.", "structure": {"cell": {"a": 5.309, "c": 3.99}, "sites": [["Sr", "2e", 0, 0.5, 0.5], ["Pd", "1a", 0, 0, 0], ["Ag", "1c", 0.5, 0.5, 0], ["N", "1b", 0, 0, 0.5]], "relaxed_in": "r²SCAN", "starting_structure": "a calculated one from the Alexandria database"}, "values": {"sites": {"Sr": {"Vzz_1e21_V_per_m2": -13.6, "asymmetry": 0.13, "isotope": "87Sr", "quadrupole_coupling_size_MHz": 101, "highest_NQR_line_MHz": 16.7}, "Pd": {"Vzz_1e21_V_per_m2": null}, "Ag": {"Vzz_1e21_V_per_m2": -4.17, "asymmetry": 0.0}, "N": {"Vzz_1e21_V_per_m2": 1.93, "asymmetry": 0.0, "Vzz_axis": "along c (towards a neighbouring Pd)", "isotope": "14N", "quadrupole_coupling_size_MHz": 0.955, "highest_NQR_line_MHz": 0.716}}}, "ground_state": {"method": "r²SCAN", "program": "dft", "energy_above_hull_meV_per_atom": 105, "magnetic_order": "antiferromagnetic", "kind_of_order_is_decided_in_this_method": false}, "notes_on_the_results": {"notes": ["In 10²¹ V/m², Vzz comes out as −14.9 (asymmetry 0.00) at Pd. That isn't given as a value, since it's what is left of large parts that cancel, on which our codes have disagreed.", "By Löwdin's projections, N's p orbital along the axis of Vzz holds 1.35 electrons, and the two across it 1.43 each on average. These counts move charge from anions to cations, so they compare only between sites with like neighbours, and to about 0.03 electron. In our tests an imbalance of under 0.2 electron followed the gradient poorly.", "At Sr and Ag, a coarser mesh of k-points may change the gradient by up to a quarter, or by 0.04 × 10²¹ V/m² where it is small.", "The remaining notes are on the crystal's structure and ground state.", "The magnetic order is undecided, since the lowest states are too close to rank with confidence. Only some starts reach its moments, and DFT often gives such a metal moments that the real one lacks, so this one's may not be real."]}, "run_times": {"this_property": ["r²SCAN single point with electric field gradients, 2 runs (10 atoms, spin-polarised): 45 s (792 k-points) and 56 s (1,782 k-points) on 16 vCPUs.", "r²SCAN single point (10 atoms, 400 k-points, spin-polarised): 29 s on 16 vCPUs (Intel Xeon).", "Together these used 35 vCPU-minutes."]}}